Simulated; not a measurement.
{"formula": "AgCdGaF6", "space_group": "P-31c", "property": "orbital make-up of the electronic states", "method": {"name": "r²SCAN, with Löwdin's projections of the states", "program": "our DFT code", "known_error": "In our tests on 61 crystals, our DFT code and VASP agreed within 0.05 eV on a centre and 1 point on a share nine times in ten, but another choice of orbitals often changes a share by 10 to 60% of itself, and typically moves a centre by 0.1 eV, or by 0.3 for an early metal's d and 0.7 for a metal's p."}, "notes": ["Our DFT code projects the states on free atoms' orbitals, made orthogonal by Löwdin's method, and our own script averages over energy, so counts and shares are approximate.", "A shell's centre is the mean energy of the middle 80% of its filled states, over all its element's atoms, and its marks are the means around their 10% and 90% points. Its count includes its share of the bonds, so a formally empty shell has one too.", "What a shell has below the lowest energy that is counted, as in the 2s bands of N, O and F, is left out, so its count can be short.", "In our tests against measurement (in arXiv:1505.05245 and arXiv:2007.11150), r²SCAN put the d states of Zn and Cd 1.6 to 3.2 eV too high.", "Energies are from the valence-band top, and states are counted down to −12 eV, or −17 for Cd 4d and Ga 4s. A shell may have gaps between its marks, so its centre is a mean and needn't be a level. Weight in a distant band can pull a mark far out, and the centre too.", "The shares of the highest filled and the lowest empty state are means over any states that are degenerate with them. Those within 0.3 eV can differ, since a flatter band nearby can outweigh that state.", "The remaining notes are on the crystal's structure and ground state.", "r²SCAN puts Cu's and Ag's filled d levels too high, so such a compound's gap is typically 1 to 2 eV too narrow, and can close."], "caution": "Some of these results are doubtful; see the notes after them.", "values": {"filled_shells": {"Ag 4d": {"electrons_per_atom": 10.0, "centre_eV": -0.57, "lower_mark_eV": -1.7, "upper_mark_eV": -0.1}, "Cd 4d": {"electrons_per_atom": 10.0, "centre_eV": -6.98, "lower_mark_eV": -7.5, "upper_mark_eV": -4.4}, "Ga 4s": {"electrons_per_atom": 0.4, "centre_eV": -7.28, "lower_mark_eV": -7.6, "upper_mark_eV": -6.4}, "Ga 4p": {"electrons_per_atom": 0.5, "centre_eV": -5.23, "lower_mark_eV": -6.7, "upper_mark_eV": -3.7}, "F 2p": {"electrons_per_atom": 5.6, "centre_eV": -4.05, "lower_mark_eV": -6.2, "upper_mark_eV": -2.8}}, "shares_within_0.3_eV_of_the_valence_band_top_percent": {"Ag 4d": 86, "F 2p": 12, "the rest": 1}, "shares_within_0.3_eV_of_the_conduction_band_bottom_percent": {"Ga 4s": 11, "F 2p": 4, "Ga 4p": 1, "the rest": 84}, "shares_of_the_highest_filled_state_percent": {"Ag 4d": 83, "F 2p": 16, "the rest": 1}, "shares_of_the_lowest_empty_state_percent": {"Ga 4s": 11, "F 2p": 2, "the rest": 87}}, "structure": {"cell": {"a": 5.596, "c": 9.547}, "sites": [["Ag", "2b", 0, 0, 0], ["Cd", "2c", "1/3", "2/3", 0.25], ["Ga", "2d", "2/3", "1/3", 0.25], ["F", "12i", 0.0449, 0.3918, 0.6391]], "relaxed_in": "r²SCAN", "starting_structure": "a calculated one from the Alexandria database"}, "ground_state": {"method": "r²SCAN", "program": "our DFT code", "energy_above_hull_meV_per_atom": 39, "magnetic_order": "none"}, "notes_on_the_results": {"notes": ["The rest of the states lies in shells that aren't named, such as most elements' outer s, or in no orbital, as between the atoms. At the conduction-band bottom it is so large that the named shells are a poor description. Most metals' empty p shells aren't projected on, so their neighbours' counts and shares take in part of that weight."]}, "run_times": {"this_property": ["Our DFT code, r²SCAN single point with density of states (18 atoms, 75 k-points, 864-point k-mesh for the density of states): 15 s on 16 vCPUs (Intel Xeon)."]}}